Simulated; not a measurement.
{"subject": "A step of wet etching: the Si–O bond of Si(OH)₃–OSiH₃, attacked in water by F⁻, with no further water molecules", "context": "The cluster is a free molecule that stands for one site of SiO₂, with no lattice to hold it. The etchant is met in ammonium fluoride and buffered HF. Clusters and etchants are crossed systematically, so this needn't be a workable etch, and one step's rate isn't a film's etch rate.", "cluster_smiles": "O[Si:1](O)(O)[O:2][SiH3]", "etchant_smiles": "[F-:3]", "numbered_atoms": "1 is the centre, 2 leaves it, and 3 or an atom like it attacks. Protons on N, O, S and halogens are free to move, so the names are of the starting forms.", "total_charge": -1, "method": {"search": "A learned potential (OrbMol-v2), with a correction for the solvent that we fitted to DFT, searched at random for the complexes, intermediates and saddles, with protons passing directly or by way of the other molecules. It kept only paths on which the named etchant breaks the named bond, though a water may bind the centre too, and which leave the cluster's other bonds whole. So an attack by another of the molecules, on another bond or on a capping group may be faster. Most of that search ran on a quicker network that we taught to copy the potential, which then refined the lowest. All structures are closed shells, so no path by way of radicals, or of the solid's own electrons and holes, was searched.", "structures_and_vibrations": "B3LYP-D4 in PySCF, in a C-PCM continuum of water with SMD's radii (but at least 2 Å for metals), then converged the lowest candidates, followed each saddle downhill to both its ends by relaxations in short steps, and gave the vibrations, by differences of its forces. Its basis is def2-SVP on H to F, and def2-TZVP on heavier atoms without the main groups' f functions, with diffuse functions on N, chalcogens and halogens. Every structure, vibration and energy here is from DFT or beyond. ", "energies": "Final energies are single points by PySCF, in the def2-TZVPD basis with density fitting, in SMD's continuum of water at 25 °C, with SMD18's radii for Br and I and at least 2 Å for each metal. Elements past Kr have def2's scalar-relativistic core potentials, and there is no other relativity, no spin–orbit coupling and no counterpoise correction. The second continuum is C-PCM, with 1.2 times the van der Waals radii (1.32 Å for H, and at least 2.4 Å for metals) and no surface tensions. The values in a vacuum are on the same structures. There most ions with two or more negative charges don't bind their last electrons, which only the basis holds in. CCSD(T) is a composite estimate of its basis limit in a vacuum, with ωB97M-V's solvation energy added: Hartree–Fock in quadruple zeta, MP2's correlation extrapolated from triple and quadruple zeta (both by PySCF), and Psi4's DLPNO-CCSD(T) less its local MP2 in triple zeta, with its normal cut-offs, but for a tight one on pairs and looser ones on triples. The bases are jun-cc-pV(n+d)Z for H, B to F and Al to Cl, cc-pwCVnZ for the d block, and aug-cc-pwCVnZ less its highest diffuse shell for the heavier p block, with core potentials from Cu on. The d block's outer cores and the heavier p block's d shells are correlated, and other cores are frozen. On 14 small reactions of ours, the local approximation was 0.014 eV (0.6% of their mean size) from canonical CCSD(T) on average, and at most 0.04 eV (3%), and bound every complex a little too weakly.", "charges_and_bond_orders": "Charges, Wiberg's bond orders (both in intrinsic atomic orbitals) and frontier levels are ωB97M-V's in SMD. Atoms are numbered by their lines in that point's own structure, and angles are in degrees.", "free_energies": "A free energy adds to each method's energy the zero-point and thermal terms of a rigid rotor and harmonic oscillator, with Grimme's free-rotor entropy for soft modes, at 1 mol/L. Each state is the lowest arrangement that was found for it, with no symmetry number or entropy of conformers, so values are for one bond. Changes of conformer and of hydrogen bonds, the moves of protons away from an intermediate's centre or within the reactants' and products' complexes, and a metal's uptake of water are all taken to be fast.", "barriers_and_rates": "The barrier is the largest rise in free energy along the path, from the separate reactants, their complex, or any intermediate that is reached before that rise's top. B3LYP-D4, with estimated thermal terms, judges which minima off the path are so reached. But where such a minimum seemed deep enough to raise the barrier, and its way in lay within about 30 kJ/mol of that top, ωB97M-V at 25 °C settles it for all methods. Every method's barrier is along the path that is lowest by ωB97M-V, which needn't be its own lowest. Rates are Eyring's, with no tunnelling or recrossing. The continuum is that of pure water at 25 °C at every temperature, which is a rough stand-in for a hot or concentrated bath, and its own entropy is counted in the energy. Bringing molecules together costs a gas's entropy here, so a barrier from the separate reactants probably grows too fast with temperature, by roughly 15 kJ/mol in 100 K, and these rates give no reliable activation energy."}, "known_errors": "These calculations missed their check against measurements, in every method. On 31 measured rates of molecules in water, ωB97M-V's barriers are 13 kJ/mol (17%) off on average, which is over a hundredfold in rate. It orders 49 of 53 clearly different pairs of molecules' rates rightly, but its differences are about as far off as the measured ones are large. Against 19 etch rates of Si, Ge and their compounds, each taken as one site's barrier, it's 27 kJ/mol (30%) off, and orders only 16 of 21 clear pairs rightly, so it doesn't predict selectivities. Its 22 activation energies are 30 kJ/mol (51%) too low on average. No molecule tested an oxidation, fluoride's attack on Si, or any bond of Si or Ge but Si–O, and nothing tested HfO₂, ZrO₂, a low-k film or any III–V compound but AlN. For Si–O bonds, ωB97M-V's barriers are 13 kJ/mol (19%) too high on average for four methylsiloxanes with H₃O⁺ and OH⁻, but 30 (30%) too low against six etch rates of silica. The continuum alone hydrates a small ion too weakly, so with few waters the separate reactants lie too high, by tens of kJ/mol where there are none, and the levels above them are too low. The barrier can still be much higher, with so little water to carry a proton or hydrate the group that leaves. In our own tests, three new searches in place of the one, with an earlier and less thorough way of following them up, moved 102 barriers by 4 kJ/mol (6%) on average, 13 of them by over 10, and by at most 26. Converging and vibrating the structures again in a triple-zeta basis on every atom moved 21 smaller cases' barriers by 1.2 kJ/mol (1.4%) on average, and by at most 4. The forces leave out the grid's response. Adding it, on a finer grid, moved 34 structures' free energies by 0.3 kJ/mol on average (0.4% of a typical barrier), and by at most 3.", "separate_reactants": {"about": "The zero of every level is the cluster alone at 1 mol/L, and the etchant together with its waters at 1 mol/L, each in the continuum.", "cluster": {"centre": "Si2", "centre's_charge": 1.97, "centre's_neighbours": [{"atoms": "Si2–O5", "group": "O(Si), which leaves", "length_ang": 1.618, "bond_order": 0.72, "charge": -1.03, "hydrogen_bonds_accepted": 0}, {"atoms": "Si2–O1", "group": "OH", "length_ang": 1.633, "bond_order": 0.75, "charge": -0.91, "hydrogen_bonds_accepted": 0, "angle_from_the_leaving_atom": 112}, {"atoms": "Si2–O3", "group": "OH", "length_ang": 1.638, "bond_order": 0.75, "charge": -0.92, "hydrogen_bonds_accepted": 0, "angle_from_the_leaving_atom": 105}, {"atoms": "Si2–O4", "group": "OH", "length_ang": 1.633, "bond_order": 0.75, "charge": -0.91, "hydrogen_bonds_accepted": 0, "angle_from_the_leaving_atom": 112}], "highest_filled_eV": -11.136, "lowest_empty_eV": 0.59}, "etchant_with_its_waters": {"molecules": "F⁻", "highest_filled_eV": -10.196}}, "mechanism": "associative: the centre takes a new group, and the bond breaks afterwards", "lowest_path_found": [{"point": "the reactants' complex", "molecules": "Si₂H₆O₄ + F⁻", "free_energy_at_25_C_kJ_per_mol": {"ωB97M-V": -40.4, "PBE0-D3(BJ)": -46.2, "r²SCAN-D4": -52.2, "LC-ωPBE-D3(BJ)": -38.8, "CCSD(T)": -41.4, "ωB97M-V in C-PCM": -39.7}, "energy_without_thermal_terms_by_ωB97M-V_kJ_per_mol": -60.3, "centre": "Si2", "centre's_charge": 1.93, "centre's_neighbours": [{"atoms": "Si2–O5", "group": "O(Si), which leaves", "length_ang": 1.636, "bond_order": 0.69, "charge": -1.03, "hydrogen_bonds_accepted": 0}, {"atoms": "Si2–O1", "group": "OH", "length_ang": 1.651, "bond_order": 0.72, "charge": -0.92, "hydrogen_bonds_accepted": 0, "angle_from_the_leaving_atom": 102}, {"atoms": "Si2–O3", "group": "OH", "length_ang": 1.649, "bond_order": 0.72, "charge": -0.92, "hydrogen_bonds_accepted": 0, "angle_from_the_leaving_atom": 110}, {"atoms": "Si2–O4", "group": "OH", "length_ang": 1.599, "bond_order": 0.86, "charge": -1.01, "hydrogen_bonds_accepted": 0, "angle_from_the_leaving_atom": 114}]}, {"point": "saddle 1", "what": "Between the two ends of its descents, Si2–F7 forms.", "unstable_mode_per_cm": "146i", "that_mode_mostly_changes": ["Si2–F7"], "free_energy_at_25_C_kJ_per_mol": {"ωB97M-V": -25.5, "PBE0-D3(BJ)": -21.6, "r²SCAN-D4": -31.8, "LC-ωPBE-D3(BJ)": -17.1, "CCSD(T)": -24.2, "ωB97M-V in C-PCM": -24.2}, "energy_without_thermal_terms_by_ωB97M-V_kJ_per_mol": -60.6, "centre": "Si2", "centre's_charge": 1.92, "centre's_neighbours": [{"atoms": "Si2–O5", "group": "O(Si), which leaves", "length_ang": 1.649, "bond_order": 0.67, "charge": -1.03, "hydrogen_bonds_accepted": 0}, {"atoms": "Si2–O1", "group": "OH", "length_ang": 1.653, "bond_order": 0.72, "charge": -0.93, "hydrogen_bonds_accepted": 0, "angle_from_the_leaving_atom": 102}, {"atoms": "Si2–O3", "group": "OH", "length_ang": 1.651, "bond_order": 0.73, "charge": -0.93, "hydrogen_bonds_accepted": 0, "angle_from_the_leaving_atom": 102}, {"atoms": "Si2–O4", "group": "OH", "length_ang": 1.651, "bond_order": 0.72, "charge": -0.93, "hydrogen_bonds_accepted": 0, "angle_from_the_leaving_atom": 102}, {"atoms": "Si2–F7", "group": "F", "length_ang": 2.353, "bond_order": 0.17, "charge": -0.81, "hydrogen_bonds_accepted": 0, "angle_from_the_leaving_atom": 180}]}, {"point": "intermediate 1", "what": "an adduct", "molecules": "Si₂H₆O₄F⁻", "free_energy_at_25_C_kJ_per_mol": {"ωB97M-V": -54.3, "PBE0-D3(BJ)": -49.2, "r²SCAN-D4": -61.2, "LC-ωPBE-D3(BJ)": -44.8, "CCSD(T)": -57.5, "ωB97M-V in C-PCM": -48.8}, "energy_without_thermal_terms_by_ωB97M-V_kJ_per_mol": -94.1, "centre": "Si2", "centre's_charge": 1.9, "centre's_neighbours": [{"atoms": "Si2–O5", "group": "O(Si), which leaves", "length_ang": 1.729, "bond_order": 0.55, "charge": -1.05, "hydrogen_bonds_accepted": 0}, {"atoms": "Si2–O1", "group": "OH", "length_ang": 1.688, "bond_order": 0.68, "charge": -0.93, "hydrogen_bonds_accepted": 0, "angle_from_the_leaving_atom": 92}, {"atoms": "Si2–O3", "group": "OH", "length_ang": 1.685, "bond_order": 0.68, "charge": -0.93, "hydrogen_bonds_accepted": 0, "angle_from_the_leaving_atom": 91}, {"atoms": "Si2–O4", "group": "OH", "length_ang": 1.687, "bond_order": 0.68, "charge": -0.94, "hydrogen_bonds_accepted": 0, "angle_from_the_leaving_atom": 92}, {"atoms": "Si2–F7", "group": "F", "length_ang": 1.786, "bond_order": 0.45, "charge": -0.68, "hydrogen_bonds_accepted": 0, "angle_from_the_leaving_atom": 179}]}, {"point": "saddle 2", "what": "Between the two ends of its descents, Si2–O5 breaks.", "unstable_mode_per_cm": "116i", "that_mode_mostly_changes": ["Si2–O5"], "free_energy_at_25_C_kJ_per_mol": {"ωB97M-V": -10.6, "PBE0-D3(BJ)": -11.3, "r²SCAN-D4": -22.7, "LC-ωPBE-D3(BJ)": 1.9, "CCSD(T)": -15.2, "ωB97M-V in C-PCM": -8.1}, "energy_without_thermal_terms_by_ωB97M-V_kJ_per_mol": -42.9, "centre": "Si2", "centre's_charge": 1.98, "centre's_neighbours": [{"atoms": "Si2–O5", "group": "O(Si), which leaves", "length_ang": 2.542, "bond_order": 0.13, "charge": -1.13, "hydrogen_bonds_accepted": 0}, {"atoms": "Si2–O1", "group": "OH", "length_ang": 1.638, "bond_order": 0.74, "charge": -0.91, "hydrogen_bonds_accepted": 0, "angle_from_the_leaving_atom": 88}, {"atoms": "Si2–O3", "group": "OH", "length_ang": 1.639, "bond_order": 0.74, "charge": -0.94, "hydrogen_bonds_accepted": 0, "angle_from_the_leaving_atom": 74}, {"atoms": "Si2–O4", "group": "OH", "length_ang": 1.639, "bond_order": 0.74, "charge": -0.94, "hydrogen_bonds_accepted": 0, "angle_from_the_leaving_atom": 74}, {"atoms": "Si2–F7", "group": "F", "length_ang": 1.621, "bond_order": 0.59, "charge": -0.61, "hydrogen_bonds_accepted": 0, "angle_from_the_leaving_atom": 172}]}, {"point": "the products' complex", "molecules": "SiH₂O₃F⁻ + SiH₄O", "free_energy_at_25_C_kJ_per_mol": {"ωB97M-V": -34.6, "PBE0-D3(BJ)": -38.6, "r²SCAN-D4": -47.8, "LC-ωPBE-D3(BJ)": -26.7, "CCSD(T)": -39.0, "ωB97M-V in C-PCM": -26.2}, "energy_without_thermal_terms_by_ωB97M-V_kJ_per_mol": -58.9, "centre": "Si2", "centre's_charge": 1.93, "centre's_neighbours": [{"atoms": "Si2–O5", "group": "OH(Si), which leaves", "length_ang": 3.608, "bond_order": 0, "charge": -0.97, "hydrogen_bonds_accepted": 0}, {"atoms": "Si2–O1", "group": "O", "length_ang": 1.569, "bond_order": 1.04, "charge": -1.13, "hydrogen_bonds_accepted": 1}, {"atoms": "Si2–O3", "group": "OH", "length_ang": 1.651, "bond_order": 0.71, "charge": -0.93, "hydrogen_bonds_accepted": 0}, {"atoms": "Si2–O4", "group": "OH", "length_ang": 1.651, "bond_order": 0.7, "charge": -0.93, "hydrogen_bonds_accepted": 0}, {"atoms": "Si2–F7", "group": "F", "length_ang": 1.638, "bond_order": 0.58, "charge": -0.61, "hydrogen_bonds_accepted": 0}], "imaginary_modes_counted_as_real_per_cm": ["29i"]}], "barrier": {"at_25_C_kJ_per_mol": {"ωB97M-V": 43.7, "PBE0-D3(BJ)": 37.9, "r²SCAN-D4": 38.5, "LC-ωPBE-D3(BJ)": 46.7, "CCSD(T)": 42.2, "ωB97M-V in C-PCM": 40.7}, "range_over_the_methods_kJ_per_mol": 8.8, "that_range_as_percent_of_ωB97M-V's_barrier": 20, "by_ωB97M-V_it_runs": "from intermediate 1 to saddle 2", "its_parts_by_ωB97M-V_kJ_per_mol": {"energy_in_a_vacuum": 14.0, "the_continuum": 37.1, "zero_point_energy": -6.0, "thermal_enthalpy": -0.1, "minus_T_times_entropy": -1.4}, "the_same_rise_by_the_structures'_B3LYP-D4_kJ_per_mol": 39.3}, "rates": [{"celsius": 25, "barrier_by_ωB97M-V_kJ_per_mol": 43.7, "log10_of_the_rate_per_second_with_1_mol_per_L_of_etchant": {"ωB97M-V": 5.1, "PBE0-D3(BJ)": 6.2, "r²SCAN-D4": 6.1, "LC-ωPBE-D3(BJ)": 4.6, "CCSD(T)": 5.4, "ωB97M-V in C-PCM": 5.7}, "log10_of_the_dilute_rate_constant_from_the_separate_reactants_by_ωB97M-V_L_per_mol_s": "so high that the reactants' meeting would limit it"}, {"celsius": 80, "barrier_by_ωB97M-V_kJ_per_mol": 43.6, "log10_of_the_rate_per_second_with_1_mol_per_L_of_etchant": {"ωB97M-V": 6.4, "PBE0-D3(BJ)": 7.3, "r²SCAN-D4": 7.2, "LC-ωPBE-D3(BJ)": 6.0, "CCSD(T)": 6.6, "ωB97M-V in C-PCM": 6.9}}], "net_reaction": {"about": "That bond's reaction with the neutral reagent, between separate molecules in the continuum with no explicit water, each at 1 mol/L but for water, which is pure. Against eight measured equilibria, ωB97M-V's net reactions are 28 kJ/mol (109%) too favourable for the four in which HF replaces a borate's OH, and 6 (47%) off on average for the rest. Against the NBS tables (Wagman et al., J. Phys. Chem. Ref. Data 11, Suppl. 2, 1982), ωB97M-V in SMD hydrates a lone HF 14 kJ/mol (43%) too weakly, and a water 4 kJ/mol (16%) too strongly, which by itself makes the side with HF too high.", "smiles": "F + O[Si](O)(O)O[SiH3] >> O[SiH3] + O[Si](O)(O)F", "free_energy_at_25_C_kJ_per_mol": {"ωB97M-V": -29.5, "PBE0-D3(BJ)": -27.8, "r²SCAN-D4": -32.4, "LC-ωPBE-D3(BJ)": -26.5, "CCSD(T)": -28.0, "ωB97M-V in C-PCM": -26.4}, "energy_without_thermal_terms_by_ωB97M-V_kJ_per_mol": -22.8}, "starts_in_the_search": 13430, "series": ["Si–OSiH₃, with OH or F on the centre, in which what changes is the number of F groups on the centre", "Si–OSiH₃, with OH or OSiH₃ on the centre, in which what changes is the number of OSiH₃ groups on the centre", "Si(OH)₂–OSiH₃, with OH or O⁻ on the centre, in which what changes is the number of O⁻ groups on the centre", "Si(OH)₃ bound to another Si through O, in which what changes is the group that leaves", "Si–OSiH₃, with OH or CH₃ on the centre, in which what changes is the number of CH₃ groups on the centre", "Si–OSiH₃, with OH or H on the centre, in which what changes is the number of H groups on the centre", "Si–OSiH₃, with OH or NH₂ on the centre, in which what changes is the number of NH₂ groups on the centre", "Si(OH)₃ bound to SiH₃ through a bridge, in which what changes is the bridge", "Si(OH)₃–OSiH₃ with each etchant"], "structures_ang": {"the separate cluster": ["O -1.291 1.929 0.038", "Si -0.788 0.436 0.470", "O 0.247 0.451 1.739", "O -2.203 -0.311 0.795", "O 0.019 -0.307 -0.720", "Si 1.414 -0.958 -1.309", "H -0.630 2.605 -0.171", "H -0.037 0.858 2.571", "H -2.192 -1.245 1.052", "H 2.207 0.100 -1.977", "H 2.203 -1.549 -0.201", "H 1.050 -2.008 -2.287"], "the reactants' complex": ["O -0.722 -2.125 -0.279", "Si -0.717 -0.483 -0.440", "O -1.247 -0.048 -1.940", "O -1.661 0.296 0.590", "O 0.871 -0.126 -0.282", "Si 1.961 1.042 0.104", "F -1.437 0.104 2.943", "H -1.581 -2.570 -0.330", "H -0.811 -0.451 -2.705", "H -1.545 0.197 1.683", "H 1.567 1.718 1.365", "H 2.038 2.048 -0.984", "H 3.283 0.398 0.275"], "saddle 1": ["O 1.268 0.857 0.057", "Si -0.355 0.574 -0.069", "O -1.282 1.080 1.200", "O -1.015 0.791 -1.567", "O -0.429 -1.065 0.097", "Si 0.533 -2.381 0.260", "F -0.260 2.913 -0.304", "H 1.418 1.815 -0.032", "H -1.308 2.053 1.176", "H -1.026 1.749 -1.747", "H 1.320 -2.309 1.517", "H 1.472 -2.495 -0.885", "H -0.335 -3.582 0.298"], "intermediate 1": ["O 1.140 0.559 0.871", "Si -0.401 -0.120 0.756", "O -0.673 -1.721 1.206", "O -1.700 0.854 0.296", "O -0.124 -0.606 -0.880", "Si 0.812 -0.070 -2.093", "F -0.693 0.362 2.450", "H 1.306 0.965 1.733", "H -0.893 -1.801 2.145", "H -2.109 1.297 1.053", "H 2.237 -0.473 -1.935", "H 0.321 -0.659 -3.368", "H 0.778 1.413 -2.234"], "saddle 2": ["O 0.311 1.662 0.841", "Si -1.186 1.029 0.633", "O -1.556 -0.261 1.574", "O -1.747 1.008 -0.906", "O -0.081 -0.975 -0.473", "Si 1.477 -1.211 -0.757", "F -2.089 2.197 1.301", "H 1.065 1.142 0.516", "H -1.091 -1.022 1.162", "H -1.286 0.256 -1.338", "H 2.313 -0.066 -0.240", "H 2.044 -2.434 -0.103", "H 1.828 -1.325 -2.210"], "the products' complex": ["O 0.512 -0.732 1.442", "Si 0.972 0.759 1.279", "O -0.100 1.940 1.704", "O 1.385 1.252 -0.242", "O -0.987 -1.831 -0.292", "Si -1.195 -1.049 -1.719", "F 2.298 1.036 2.201", "H -0.380 -1.386 0.415", "H -0.604 1.804 2.519", "H 1.919 0.644 -0.772", "H -2.157 -1.837 -2.528", "H -1.741 0.323 -1.527", "H 0.078 -0.924 -2.482"]}, "run_times": ["search by a learned potential (OrbMol-v2) plus a model of solvation, 2 runs (12 to 13 atoms): 74 to 887 s each on 16 vCPUs (AMD EPYC, Intel Xeon).", "convergence of saddles, with the descents to their ends, by B3LYP-D4 in C-PCM water, in PySCF, 2 runs (13 atoms): 332 to 336 s each on 4 vCPUs (Intel Xeon).", "relaxation of the lowest candidates by B3LYP-D4 in C-PCM water, in PySCF, 8 runs (1 to 13 atoms): 10 to 245 s each on 4 vCPUs (AMD EPYC, Intel Xeon).", "vibrations by B3LYP-D4 in C-PCM water, in PySCF, 5 runs (13 atoms): 118 to 173 s each on 16 vCPUs (AMD EPYC, Intel Xeon).", "vibrations by B3LYP-D4 in C-PCM water, in PySCF, 4 runs (2 to 12 atoms): 7 to 177 s each on 4 vCPUs (AMD EPYC).", "search by a learned potential (OrbMol-v2) plus a model of solvation, 3 runs (2 to 8 atoms): 11 to 142 s each on 4 vCPUs (AMD EPYC).", "def2-TZVPD single points in PySCF, in four functionals in SMD water, and in ωB97M-V also in C-PCM and a vacuum, 10 runs (1 to 13 atoms): 8 to 233 s each on 4 vCPUs (AMD EPYC, Intel Xeon)."]}